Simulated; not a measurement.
{"formula": "Y4Co16B3C", "space_group": "P-6m2", "property": "a calculation that gave no result", "of": {"calculation": "magnetocrystalline anisotropy", "settings": {"functional": "r2SCAN", "self-consistent": false}}, "method": {"name": "magnetocrystalline anisotropy, for the crystal as relaxed in r²SCAN", "program": "dft"}, "notes": ["The remaining notes are on the crystal's structure and ground state.", "r²SCAN puts the magnetic metals Cr, Fe and Co too low in energy beside many of their compounds, so one that has been made can seem unstable, most of all where that element is among its competing phases.", "r²SCAN can give a metal moments that are too large, or that the real one lacks, and can choose the wrong order."], "caution": "The crystal's structure or ground state is in some doubt; see the notes after the results.", "structure": {"cell": {"a": 5.027, "c": 13.38}, "sites": [["Y", "1a", 0, 0, 0], ["Y", "1b", 0, 0, 0.5], ["Y", "2g", 0, 0, 0.2521], ["Co", "2h", "1/3", "2/3", 0.2532], ["Co", "2i", "2/3", "1/3", 0.2508], ["Co", "6n", 0.4998, 0.5002, 0.108], ["Co", "6n", 0.502, 0.498, 0.3975], ["B", "1c", "1/3", "2/3", 0], ["B", "1d", "1/3", "2/3", 0.5], ["B", "1e", "2/3", "1/3", 0], ["C", "1f", "2/3", "1/3", 0.5]], "relaxed_in": "r²SCAN", "starting_structure": "a calculated one from the Materials Project"}, "ground_state": {"method": "r²SCAN", "program": "dft", "energy_above_hull_meV_per_atom": 84, "magnetic_order": "ferromagnetic", "kind_of_order_is_decided_in_this_method": false}, "notes_on_the_results": {"notes": ["The anisotropy is not settled, since the spins' response to spin–orbit coupling comes out unstable. An unstable response may be the method's fault, or the calculated collinear order may be no minimum.", "The remaining notes are on the crystal's structure and ground state.", "The magnetic order is undecided, since no other order was obtained on this structure.", "A distortion to a lower symmetry strains the crystal by up to 0.4% and shifts atoms by up to 0.03 Å, which is averaged out in the structure that is given."]}, "run_times": {"this_calculation": ["r²SCAN single point with force-theorem magnetic anisotropy, stopped by an error, 3 runs (24 atoms, 147 k-points, spin-polarised): 8.8 to 34 min each on 16 vCPUs (Intel Xeon), summing to 53 min."]}}